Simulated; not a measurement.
{"formula": "GaHTe", "space_group": "Cm", "property": "band gap", "method": {"name": "HSE06, without phonons or spin–orbit coupling, but for the values that name the coupling", "program": "dft", "known_error": "In our tests on 150 semiconductors to which it gave 1 to 4 eV, HSE06 missed the measured gap by 0.3 eV on average, and was up to about 1 eV too narrow in ionic ones."}, "notes": ["HSE06's band edges were sought on its k-mesh, at points where the ground state's bands lie at or near their edges, and where its own levels pointed to a narrower gap. So a place that symmetry doesn't fix is usually taken from those bands, and is only rough.", "The change that spin–orbit coupling makes to the gap is from HSE06 made self-consistent with it.", "In our tests on 16 gaps under 4 eV, HSE06 with the coupling was 0.2 eV narrower than measured on average, and it can be 1 eV narrower in an ionic crystal.", "Coordinates of k are in the reciprocal axes of the conventional cell."], "structure": {"cell": {"a": 7.07, "b": 4.08, "c": 10.953, "beta": 102.14}, "sites": [["Ga", "2a", 0, 0, 0], ["Ga", "2a", 0.074, 0, 0.2256], ["H", "2a", 0.1644, 0, 0.6207], ["H", "2a", 0.2567, 0, 0.5981], ["Te", "2a", 0.4452, 0, 0.3421], ["Te", "2a", 0.6288, 0, 0.8835]], "relaxed_in": "r²SCAN+rVV10", "starting_structure": "a calculated one from the Alexandria database"}, "values": {"band_gap_eV": 1.99, "gap_type": "indirect", "valence_top_at": "near k = (0.07, 0.05, 0)", "conduction_bottom_at": "zone-boundary point k = (1, 0, −0.5)", "least_direct_gap_eV": 2.33, "least_direct_gap_at": "Γ", "band_gap_with_spin_orbit_eV": 1.85, "least_direct_gap_with_spin_orbit_eV": 2.18}, "ground_state": {"method": "r²SCAN+rVV10", "program": "dft", "energy_above_hull_meV_per_atom": 23, "band_gap_eV": 1.56, "band_gap_with_spin_orbit_eV": 1.44, "magnetic_order": "none"}, "notes_on_the_results": {"notes": ["The remaining notes are on the crystal's structure and ground state.", "The crystal's relaxation began in space group P1 with 6 atoms in the primitive cell, and ended within 0.03 Å of the higher symmetry of space group Cm."]}, "run_times": {"this_property": ["HSE06 single point with band energies, 2 runs (6 atoms): 13 s (72 k-points, bands at 5 k-points) and 13 s (24 k-points, bands at 2 k-points) on 16 vCPUs (Intel Xeon).", "HSE06+SOC single point with band energies (6 atoms, 24 k-points, bands at 2 k-points): 58 s on 16 vCPUs (Intel Xeon).", "Together these used 22 vCPU-minutes."]}}